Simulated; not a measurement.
{"formula": "GaSe", "space_group": "P-6m2", "property": "core-level binding energy in X-ray photoemission", "of": {"line": "Ga 2p3/2"}, "method": {"name": "HSE06 without the valence electrons' spin–orbit coupling, with a core electron taken out of one atom in a supercell of 72 atoms, and the valence electrons relaxed (ΔSCF)", "program": "dft", "known_error": "In our tests without moments, this calculation in HSE06 put 15 measured lines of elements past Ti too low by 0.4 to 2.8 eV, so only differences between one element's crystals should be set against measurements."}, "notes": ["The hole leaves the supercell charged. The DFT code adds 0.22 eV for its periodic images, with the electrons' permittivity of 5.7 to 7.4 that it gives in r²SCAN.", "Counted from the valence band's top, an energy tells as much of that top as of the atom's charge, and a spectrum that is counted from the Fermi level would lie higher.", "The sites of Ga are numbered as the structure lists them, and a value without a site is the mean over its atoms.", "The energies are the calculation's own, with no measured line to set their scale. In the supercell, the DFT code's search for a lower state of the electrons was off. Satellites, vibrations and surfaces are left out.", "The remaining notes are on the crystal's structure and ground state.", "The gap in r²SCAN+rVV10 is typically 20 to 30% too narrow, by our tests."], "values": {"binding_energy_from_the_valence_band_top_eV": 1114.26, "binding_energy_from_the_valence_band_top_by_site_eV": {"Ga1": 1114.27, "Ga2": 1114.24}, "counted_from": "the valence band's top"}, "structure": {"cell": {"a": 3.755, "c": 16.06}, "sites": [["Ga", "2g", 0, 0, 0.0757], ["Ga", "2h", "1/3", "2/3", 0.4243], ["Se", "2g", 0, 0, 0.3523], ["Se", "2i", "2/3", "1/3", 0.1478]], "relaxed_in": "r²SCAN+rVV10", "starting_structure": "a measured one from the Crystallography Open Database"}, "ground_state": {"method": "r²SCAN+rVV10", "program": "dft", "energy_above_hull_meV_per_atom": 0, "magnetic_order": "none"}, "notes_on_the_results": {"notes": ["The same calculation in plain r²SCAN gives a mean of 1119.89 eV. Part of that difference is the core's own, and alike in all of the element's crystals."]}, "run_times": {"this_property": ["HSE06 single point (8 atoms, 72 k-points): 12 s on 16 vCPUs (AMD EPYC).", "r²SCAN DFPT permittivity and Born charges with their ground state (8 atoms, 128 k-points, 432-point k-mesh for the density and further k-points of its own for the field's response): 28 s on 16 vCPUs (AMD EPYC).", "pydefect, image-charge correction: 2 s on 4 vCPUs (AMD EPYC).", "HSE06 ΔSCF core-level binding energy from a ground state and a spin-polarised core-hole run, 2 runs (72 atoms, 2×2×2 k-mesh): 57 to 79 min each on 32 vCPUs.", "r²SCAN+rVV10 single point (8 atoms, 72 k-points): 6 s on 4 vCPUs (AMD EPYC).", "r²SCAN single point (8 atoms, 72 k-points): 8 s on 4 vCPUs (Intel Xeon).", "r²SCAN ΔSCF core-level binding energy from a ground state and a spin-polarised core-hole run, 2 runs (72 atoms, 2×2×2 k-mesh): 94 to 96 s each on 16 vCPUs (AMD EPYC).", "Together these used 73 vCPU-hours."]}}